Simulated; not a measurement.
{"series": "Exchange of OMe in Si(OMe)3Z with NH3, in the gas", "what_changes": "the ligand Z, which stays", "about": "These values are gathered from the members' own records, and the series may have further members that aren't given here. A pair of members is compared in the methods that have both. The methods disagree on it if two put it in opposite orders, each by more than any stated margin, and it's otherwise too close to tell if one is within that margin. Signs are counted likewise. A percentage is null where the mean size is within the margin. Agreement between methods doesn't show that they're right.", "quantities": [{"quantity": "the reaction's enthalpy at 298 K, in kJ/mol", "methods_and_checks": ["Single points, in Gaussian bases, on PBE0-D3(BJ) structures, with shared vibrational and spin–orbit terms. CCSD(T) is in a triple-zeta basis, with MP2's correction to quadruple zeta. A member may never have been made. The check that follows covers only the members that are marked as within it. On 30 measured exchange enthalpies (nearly all the mean, per ligand, of replacing all of a centre's halides, methyls or hydrides with HF or water), ωB97M-V is off by a mean of 5 kJ/mol (11%), and passes the marks that were set beforehand."], "members": [{"member": "SiMe(OMe)3 (Z = Me)", "ωB97M-V": 48.1, "PBE0-D3(BJ)": 44.8, "r²SCAN-D4": 49.9, "ωB97M(2)": 48.7, "CCSD(T)": 50.5}, {"member": "Si(nPr)(OMe)3 (Z = nPr, propyl)", "ωB97M-V": 47.5, "PBE0-D3(BJ)": 44.1, "r²SCAN-D4": 49.3, "ωB97M(2)": 48.2, "CCSD(T)": 49.9}, {"member": "SiPh(OMe)3 (Z = Ph)", "ωB97M-V": 46.2, "PBE0-D3(BJ)": 43.0, "r²SCAN-D4": 48.3, "ωB97M(2)": 47.0, "CCSD(T)": 49.1}, {"member": "Si(OMe)4 (Z = OMe, methoxo)", "ωB97M-V": 49.0, "PBE0-D3(BJ)": 45.3, "r²SCAN-D4": 50.4, "ωB97M(2)": 49.6, "CCSD(T)": 51.5}], "agreement": {"margin": 4.0, "all methods": {"on_each_member's_sign": {"agree": 4, "disagree": 0}, "on_each_pair's_order": {"agree": 0, "disagree": 0, "too_close_to_tell": 6}}, "PBE0-D3(BJ) against ωB97M-V": {"on_each_member's_sign": {"agree": 4, "disagree": 0}, "on_each_pair's_order": {"agree": 0, "disagree": 0, "too_close_to_tell": 6}, "mean_difference": -3.4, "mean_absolute_difference_as_percent_of_the_mean_size": 7.1, "mean_absolute_difference_in_changes_between_members_as_percent_of_their_mean_size": null}, "r²SCAN-D4 against ωB97M-V": {"on_each_member's_sign": {"agree": 4, "disagree": 0}, "on_each_pair's_order": {"agree": 0, "disagree": 0, "too_close_to_tell": 6}, "mean_difference": 1.77, "mean_absolute_difference_as_percent_of_the_mean_size": 3.7, "mean_absolute_difference_in_changes_between_members_as_percent_of_their_mean_size": null}, "ωB97M(2) against ωB97M-V": {"on_each_member's_sign": {"agree": 4, "disagree": 0}, "on_each_pair's_order": {"agree": 0, "disagree": 0, "too_close_to_tell": 6}, "mean_difference": 0.675, "mean_absolute_difference_as_percent_of_the_mean_size": 1.4, "mean_absolute_difference_in_changes_between_members_as_percent_of_their_mean_size": null}, "CCSD(T) against ωB97M-V": {"on_each_member's_sign": {"agree": 4, "disagree": 0}, "on_each_pair's_order": {"agree": 0, "disagree": 0, "too_close_to_tell": 6}, "mean_difference": 2.55, "mean_absolute_difference_as_percent_of_the_mean_size": 5.3, "mean_absolute_difference_in_changes_between_members_as_percent_of_their_mean_size": null}}}, {"quantity": "the saddle point's enthalpy over the separate reactants at 298 K, in kJ/mol", "methods_and_checks": ["Single points, in Gaussian bases, on PBE0-D3(BJ) structures, with shared vibrational and spin–orbit terms. CCSD(T) is in a triple-zeta basis, with MP2's correction to quadruple zeta. A member may never have been made. The check that follows covers only the members that are marked as within it. A check on 9 measured activation energies (of β-hydride elimination from alkyls of B, Al and Ga, and of the decay of SiH4, Si2H6 and GeH4) missed its marks, as only 5 gave a saddle in PBE0. With ωB97M-V added for such saddles, 9 of the same cases give one, and ωB97M-V is off by a mean of 10 kJ/mol (6.3%), and most on Si2H6, whose saddle lies under its products. Its changes between like molecules are 83% off, and too few are clear for a verdict. Any complex of the two reactants isn't calculated here. Where a Lewis acid meets a base such as NH3 or H2O, the barrier from their complex can be higher by 100 kJ/mol or more."], "members": [{"member": "SiMe(OMe)3 (Z = Me)", "ωB97M-V": 121.9, "PBE0-D3(BJ)": 111.2, "r²SCAN-D4": 111.5, "ωB97M(2)": 125.9, "CCSD(T)": 128.5}, {"member": "Si(nPr)(OMe)3 (Z = nPr, propyl)", "ωB97M-V": 119.9, "PBE0-D3(BJ)": 109.7, "r²SCAN-D4": 110.1, "ωB97M(2)": 123.9, "CCSD(T)": 126.4}, {"member": "SiPh(OMe)3 (Z = Ph)", "ωB97M-V": 118.8, "PBE0-D3(BJ)": 108.5, "r²SCAN-D4": 108.7, "ωB97M(2)": 122.4, "CCSD(T)": 124.8}, {"member": "Si(OMe)4 (Z = OMe, methoxo)", "ωB97M-V": 116.0, "PBE0-D3(BJ)": 105.9, "r²SCAN-D4": 105.5, "ωB97M(2)": 120.0, "CCSD(T)": 122.8}], "agreement": {"margin": 4.0, "all methods": {"on_each_member's_sign": {"agree": 4, "disagree": 0}, "on_each_pair's_order": {"agree": 1, "disagree": 0, "too_close_to_tell": 5}}, "PBE0-D3(BJ) against ωB97M-V": {"on_each_member's_sign": {"agree": 4, "disagree": 0}, "on_each_pair's_order": {"agree": 1, "disagree": 0, "too_close_to_tell": 5}, "mean_difference": -10.3, "mean_absolute_difference_as_percent_of_the_mean_size": 8.7, "mean_absolute_difference_in_changes_between_members_as_percent_of_their_mean_size": null}, "r²SCAN-D4 against ωB97M-V": {"on_each_member's_sign": {"agree": 4, "disagree": 0}, "on_each_pair's_order": {"agree": 1, "disagree": 0, "too_close_to_tell": 5}, "mean_difference": -10.2, "mean_absolute_difference_as_percent_of_the_mean_size": 8.6, "mean_absolute_difference_in_changes_between_members_as_percent_of_their_mean_size": null}, "ωB97M(2) against ωB97M-V": {"on_each_member's_sign": {"agree": 4, "disagree": 0}, "on_each_pair's_order": {"agree": 1, "disagree": 0, "too_close_to_tell": 5}, "mean_difference": 3.9, "mean_absolute_difference_as_percent_of_the_mean_size": 3.3, "mean_absolute_difference_in_changes_between_members_as_percent_of_their_mean_size": null}, "CCSD(T) against ωB97M-V": {"on_each_member's_sign": {"agree": 4, "disagree": 0}, "on_each_pair's_order": {"agree": 1, "disagree": 0, "too_close_to_tell": 5}, "mean_difference": 6.47, "mean_absolute_difference_as_percent_of_the_mean_size": 5.4, "mean_absolute_difference_in_changes_between_members_as_percent_of_their_mean_size": null}}}]}